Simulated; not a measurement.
{"formula": "CoCuSb", "space_group": "P4/nmm", "property": "magnetic ground state among collinear orders", "method": {"name": "r²SCAN", "program": "dft", "known_error": "On metals of V to Ni other than oxides and halides in our tests, it told rightly whether a magnet has a net moment or is an antiferromagnet in 82 of 96, made strong magnets' net moments 14% too large on average, and gave moments to 13 of 22 that have no magnetic order. Its competing phases and elements may have used any of our builds. Put on one zero, their energies agreed within 0.13 meV per atom in nine of ten, but about one magnetic run in fifty ended in another state."}, "notes": ["The moments are spins alone, and a site's is that within a sphere whose radius is about 0.4 of its atom's shortest bond.", "The values with spin–orbit coupling rest on a further run, with no atom moved and the spins started along c. All the others leave it out.", "The polarisation is averaged over about 0.1 eV.", "Moments that are too large can reverse the polarisation's sign, as they do in iron.", "r²SCAN puts the magnetic metals Cr, Fe and Co too low in energy beside many of their compounds, so one that has been made can seem unstable, most of all where that element is among its competing phases.", "In our tests r²SCAN made most magnetic metals' net moments too large, a few by over half. A weak moment can be several times too large, and even a large one may not be real."], "caution": "Some of these results are doubtful; see the notes after them.", "values": {"magnetic_order": "ferromagnetic", "kind_of_order_is_decided_in_this_method": true, "net_moment_μB_per_formula_unit": 1.41, "magnetisation_T": 0.35, "site_moments_μB": {"Co": 1.54, "Sb": -0.04}, "spin_polarisation_at_fermi_level_percent": 1, "with_spin_orbit": {"sizes_of_spin_moments_μB": {"Co": 1.55}, "net_spin_moment_μB_per_formula_unit": 1.42}, "without_it_on_the_same_k_points": {"sizes_of_spin_moments_μB": {"Co": 1.55}, "net_spin_moment_μB_per_formula_unit": 1.42}, "list_of_orders": [{"order": "parallel spins", "energy_meV_per_magnetic_atom": 0}, {"order": "spins opposed in half of the Co–Co pairs at 2.79 Å and all at 6.00 Å", "energy_meV_per_magnetic_atom": 16.1}, {"order": "spins opposed in none of the Co–Co pairs at 2.79 Å and half at 6.00 Å", "energy_meV_per_magnetic_atom": 16.4}, {"order": "spins opposed in half of the Co–Co pairs at 2.79 Å and none at 6.00 Å", "energy_meV_per_magnetic_atom": 18.9}, {"order": "spins opposed in all of the Co–Co pairs at 2.79 Å and none at 6.00 Å", "energy_meV_per_magnetic_atom": 49}]}, "structure": {"origin_choice": 2, "cell": {"a": 3.948, "c": 6.004}, "sites": [["Co", "2a", 0.75, 0.25, 0], ["Cu", "2c", 0.25, 0.25, 0.2726], ["Sb", "2c", 0.25, 0.25, 0.7136]], "relaxed_in": "r²SCAN", "starting_structure": "a calculated one from the Alexandria database"}, "ground_state": {"method": "r²SCAN", "program": "dft", "energy_above_hull_meV_per_atom": 126}, "notes_on_the_results": {"notes": ["By their coarse meshes of k-points, the list's energies can be several meV off.", "This is the lowest state found from 11 collinear starts. The list's distances and energies, per Co, are from rougher runs with fewer k-points, on the structure relaxed from parallel spins. With the two compared states relaxed and with the full k-points, the best other state lies 7.7 meV per Co higher. The list leaves out further states, from +32 up."]}}